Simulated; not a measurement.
{"formula": "K3AuSe2", "space_group": "R-3c", "property": "effective masses", "method": {"name": "r²SCAN+rVV10 without spin–orbit coupling or phonons, as the bare bands' conductivity masses, averaged over each edge's carriers at 300 K", "program": "The DFT code and BoltzTraP2 26.3.1", "known_error": "We have no test on bands as narrow as its holes', whose masses depend strongly on the functional, and whose real carriers often hop as small polarons, while in our tests the electrons' masses of 12 semiconductors were 8% off HSE06's."}, "notes": ["A carrier's mass is the harmonic mean over directions.", "The distance to the next band is the least at one k-point, among the states within 0.1 eV of the edge.", "Spin–orbit coupling on its heavy atoms can change the masses markedly.", "Coordinates of k are in the reciprocal axes of the conventional cell.", "The remaining notes are on the crystal's structure and ground state.", "The gap in r²SCAN+rVV10 is typically 20 to 30% too narrow, by our tests.", "With spin–orbit coupling a gap in r²SCAN+rVV10 is usually too narrow, so it needn't be nearer the real one than the gap without."], "values": {"electron_mass_mₑ": 0.42, "electron_masses_by_direction_mₑ": {"in the ab plane": 0.89, "along c": 0.21}, "electron_density_of_states_mass_mₑ": 0.54, "effective_density_of_conduction_states_at_300_K_per_cm3": 9.9e+18, "conduction_bottom_at": "Γ", "distance_to_the_next_conduction_band_eV": 0.8, "hole_mass_mₑ": 5.4, "hole_masses_by_direction_mₑ": {"in the ab plane": 14, "along c": 2.4}, "hole_density_of_states_mass_mₑ": 11, "effective_density_of_valence_states_at_300_K_per_cm3": 9.6e+20, "valence_top_at": "zone-boundary point k = (0, 0.5, 1)", "distance_to_the_next_valence_band_eV": 0.0}, "structure": {"cell": {"a": 8.836, "c": 18.083}, "sites": [["K", "18e", 0.2908, 0, 0.25], ["Au", "6b", 0, 0, 0], ["Se", "12c", 0, 0, 0.1344]], "relaxed_in": "r²SCAN+rVV10", "starting_structure": "a measured one from the Crystallography Open Database"}, "ground_state": {"method": "r²SCAN+rVV10", "program": "dft", "energy_above_hull_meV_per_atom": 0, "magnetic_order": "none"}, "run_times": {"this_property": ["r²SCAN+rVV10 single point with band energies (12 atoms, 3×3×3 k-mesh, bands at 26 k-points): 17 s on 4 vCPUs (AMD EPYC).", "r²SCAN+rVV10 single point with band energies, 5 runs (12 atoms, 3×3×3 k-mesh): from 11 s (bands at 173 k-points) to 19 s (bands at 320 k-points) on 16 vCPUs (AMD EPYC), summing to 79 s.", "BoltzTraP2, band interpolation and Boltzmann transport (12 atoms, 5 bands, 549 irreducible k-points): 15 s on 4 vCPUs (AMD EPYC).", "Together these used 23 vCPU-minutes."]}}